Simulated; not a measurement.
{"step": "C2H2* → 2 CH*", "face": "Mo(110)", "about": "Part of a network of reactions for the thermal atomic layer deposition of Mo on itself. The slab was cut from the crystal at rev-vdW-DF2's lattice (a = 3.149 Å), and is 6.7 Å thick, with its lowest 50% of atoms held. In rev-vdW-DF2's tests of this slab with Cl, CO and an adatom, a finer k-mesh than the energies' moved an energy of adsorption by up to 0.03 eV (1.5%), a wider cell (where the site was the same) by 0.02 eV (0.8%), and more held layers by 0.02 eV (0.9%), where the percentages are of those energies' mean size. ", "method": "Plane-wave PAW DFT in our DFT code. rev-vdW-DF2 made the structures and vibrations, from starts that learned potentials proposed, and r²SCAN+rVV10, optB88-vdW and RPBE are single points on those structures. optB88-vdW is close kin to rev-vdW-DF2, so their agreement shows little, and RPBE has no dispersion, so it binds large fragments too weakly. A star marks what is adsorbed. Each fragment is alone in its cell on a clean face, where a film that grows is crowded and rough. Energies are electronic, with no zero-point energy unless they say so. The slab is Mo64, with its lowest 32 atoms held, in a cell of 1.12 nm² by 22.5 Å, with a dipole correction. Its k-mesh is 2×2 shifted for structures and 3×3 for energies, which are extrapolated from a Gaussian smearing of 0.2 eV. Each energy had a search for lower electronic states. rev-vdW-DF2's also tested for a magnet, and the other methods have spin only where it found one. Wavenumbers are with the slab held still, so by the reduced mass the stretch of a bond to one of its atoms is too low, by up to about half where that atom is much the lighter. Reactants and products are each at their lowest found, and apart, from runs that aren't among those timed here. Free molecules and solids were relaxed in rev-vdW-DF2 too, in cells and meshes of their own, and each method has one cutoff for them and the slab. Atoms count as bonded within 1.22 times the sum of their covalent radii plus 0.1 Å, and hollows of different stacking aren't told apart.", "search": "The learned potential PET-MAD began 18 scans and 40 guesses with the bonds half made, and refined the lowest, which it also tried at 24 other places. DFT tried 1 of the lowest paths, and a lower one may exist. Moves between sites and conformers are taken to be faster than the step. One calculator jumped between all these structures, which is the likely cause of any warning on its trajectory's energy.", "known_errors": ["Against 15 barriers of small molecules on Ru, Rh, Ir and NiAl, derived from measurements (three are those of functionals that match molecular beams, one of them RPBE), the mean absolute error was 0.41 eV (46% of the mean size) in rev-vdW-DF2, 0.50 (55%) in r²SCAN+rVV10, 0.35 (39%) in optB88-vdW and 0.16 (18%) in RPBE. On average rev-vdW-DF2 put the 7 from the gas 0.56 eV (77%) too low, the 5 splittings on the surface 0.29 eV (31%) too low and the 3 recombinations 0.28 eV (22%) too high. In rev-vdW-DF2, 29 differences between them of over 0.2 eV (0.87 on average) were 58% off, and 86% had the right sign. So rev-vdW-DF2 missed our pass mark (0.2 eV and 25%, with differences under 50% off and 85% right in sign). RPBE met it. Trends between faces are barely tested. No measured case had a halogen, a precursor or a large ligand, or was on Mo or a silicide.", "A random 162 steps were searched again on PET-MAD alone, about three times as hard and from another seed. In rev-vdW-DF2 its top was over 0.1 eV lower (about 14% of a typical barrier) in 24, and that much higher in 11. Only 10 of the lower ones were converged saddles that lead to the products, and those were at most 0.5 eV lower.", "As a test of the program alone, VASP made r²SCAN+rVV10 single points on the same structures for 1099 steps of smaller fragments without spin. Its barriers differed from our DFT code's by a mean 0.004 eV (0.6% of their mean size), and by at most 0.03."], "outcome": "The top is a saddle that was converged on DFT's forces, with a negative curvature along its mode. DFT relaxations from its two sides gave the structures before and after it. Those could stop at 0.05 eV/Å, so either may be a shelf and no true minimum.", "top_above_the_reactants_eV": {"rev-vdW-DF2": 1.07, "r²SCAN+rVV10": 1.07, "optB88-vdW": 1.06, "RPBE": 1.07, "range": "0.01 eV, 1% of their mean size (0.01 eV without RPBE)"}, "top_above_the_free_molecule_eV": {"rev-vdW-DF2": -3.06, "r²SCAN+rVV10": -3.4, "optB88-vdW": -2.91, "RPBE": -2.34, "range": "1.06 eV, 36% of their mean size (0.49 eV without RPBE)", "signs": "agree"}, "reaction_energy_eV": {"rev-vdW-DF2": -0.02, "r²SCAN+rVV10": -0.13, "optB88-vdW": -0.04, "RPBE": -0.05, "range": "0.11 eV, of values near zero (0.11 eV without RPBE)", "signs": "too near zero to tell"}, "rates": {"about": "By transition-state theory, at kT/h over the highest in free energy of the top and the two sides, with no tunnelling, diffusion or count of equivalent paths. Where two fragments meet, a constant is per site, and is to be multiplied by both coverages. The adsorbate's atoms vibrate harmonically on a rigid slab, with imaginary modes and those under 50 cm⁻¹ raised to that, which understates the entropy of what is loosely bound.", "°C": [200, 300, 400], "forward": {"rev-vdW-DF2_zero_point_change_to_the_top_eV": -0.09, "rev-vdW-DF2_prefactor_over_the_top_at_300_°C_per_s": "1.2e+13", "log10_rate_constant_per_s": {"rev-vdW-DF2": [2.5, 4.4, 5.8], "r²SCAN+rVV10": [2.5, 4.4, 5.8], "optB88-vdW": [2.6, 4.5, 5.8], "RPBE": [2.5, 4.4, 5.8], "range": [0.1, 0.1, 0.0], "range_without_RPBE": [0.1, 0.1, 0.0]}}, "backward": {"rev-vdW-DF2_zero_point_change_to_the_top_eV": 0.01, "rev-vdW-DF2_prefactor_over_the_top_at_300_°C_per_s": "5.1e+12", "log10_rate_constant_per_s": {"rev-vdW-DF2": [0.9, 3.0, 4.4], "r²SCAN+rVV10": [-0.2, 2.1, 3.7], "optB88-vdW": [0.8, 2.9, 4.4], "RPBE": [0.7, 2.8, 4.3], "range": [1.1, 0.9, 0.7], "range_without_RPBE": [1.1, 0.9, 0.7]}}, "from_the_gas": {"about": "Of an ideal gas that is trapped at every collision, and then either leaves or takes this step, on 15 sites a nm².", "collisions_per_site_and_s_at_10_Pa": [16000.0, 14000.0, 13000.0], "log10_chance_per_collision": {"rev-vdW-DF2": [0.0, 0.0, 0.0], "r²SCAN+rVV10": [0.0, 0.0, 0.0], "optB88-vdW": [0.0, 0.0, 0.0], "RPBE": [0.0, 0.0, 0.0], "range": [0.0, 0.0, 0.0], "range_without_RPBE": [0.0, 0.0, 0.0]}}}, "in_rev-vdW-DF2": {"apart": {"C2H2*": "C to 3 Mo (×2)", "CH*": "C to 4 Mo"}, "along_the_path": {"before": {"eV_against_the_top_on_the_structures_mesh": -0.74, "parting_C1–C3_Å": 1.45, "bonded": "C to 3 Mo (×2)"}, "top": {"eV_against_the_top_on_the_structures_mesh": 0.0, "parting_C1–C3_Å": 2.02, "bonded": "C to 3 Mo (×2)"}, "after": {"eV_against_the_top_on_the_structures_mesh": -0.85, "parting_C1–C3_Å": 3.09, "bonded": "C to 4 Mo (×2)"}}, "at_the_top": {"bonds_to_the_slab_Å": {"C1–Mo(s)": [2.07, 2.15, 2.33], "C3–Mo(s)": [2.07, 2.15, 2.33]}, "own_bonds_Å": {"C1–H2": 1.1, "C3–H4": 1.1}, "bader_charge_e": -1.48, "bader_charges_e": {"C1": -0.81, "H2": 0.07, "C3": -0.81, "H4": 0.07}, "work_function_eV": {"clean": 4.84, "with_it": 4.61}, "d_band_centre_of_the_bonded_atoms_when_clean_eV": -0.21, "largest_move_of_a_slab_atom_Å": 0.11, "wavenumbers_cm-1": "446i 225 390 398 529 531 648 655 809 868 3001 3009", "structure_Å": "C1 0.00 0.00 1.39; H2 0.01 -0.15 2.47; C3 -0.43 1.98 1.39; H4 -0.45 2.13 2.47; Mo(s) 1.23 1.01 0.06; Mo(s) -0.68 -1.55 0.07; Mo(s) -1.66 0.96 0.06; Mo(s) 0.25 3.52 0.07"}}, "notes": ["No barrier was sought between the gas and its adsorbed state."], "run_times": ["a search for a fragment's poses with the learned potential PET-MAD (68 atoms): 90 s on 16 vCPUs (AMD EPYC).", "a search for a step's saddles with the learned potential PET-MAD (68 atoms): 169 s on 16 vCPUs (AMD EPYC).", "rev-vdW-DF2 search for a saddle and its ends in our DFT code, with the learned potential PET-MAD choosing the steps (68 atoms): 199 s on 16 vCPUs (AMD EPYC).", "rev-vdW-DF2 relaxation of a slab in our DFT code (64 atoms): 29 s on 16 vCPUs (AMD EPYC).", "rev-vdW-DF2 single point on a slab in our DFT code, with a search for lower electronic states, 3 runs (64 to 68 atoms): 19 to 242 s each on 16 vCPUs (AMD EPYC).", "r²SCAN+rVV10 single point on a slab in our DFT code, with a search for lower electronic states, 2 runs (64 to 68 atoms): 119 to 123 s each on 16 vCPUs (AMD EPYC).", "optB88-vdW single point on a slab in our DFT code, with a search for lower electronic states, 2 runs (64 to 68 atoms): 37 to 60 s each on 16 vCPUs (AMD EPYC).", "RPBE single point on a slab in our DFT code, with a search for lower electronic states, 2 runs (64 to 68 atoms): 32 to 33 s each on 16 vCPUs (AMD EPYC).", "rev-vdW-DF2 force constants of an adsorbate by finite differences in our DFT code (68 atoms): 278 s on 16 vCPUs (AMD EPYC)."]}